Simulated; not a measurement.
{"formula": "Ba2BiOsO6", "space_group": "R-3", "property": "magnetic ground state among collinear orders", "method": {"name": "r²SCAN", "program": "dft", "known_error": "On insulators without a U in our tests, it told rightly whether a magnet has a net moment or is an antiferromagnet in 124 of 135, missed measured ordered moments by 0.4 μB on average, and gave an order to 9 of 22 that really have none. Its competing phases and elements may have used any of our builds. Put on one zero, their energies agreed within 0.13 meV per atom in nine of ten, but about one magnetic run in fifty ended in another state."}, "notes": ["The moments are spins alone, and a site's is that within a sphere whose radius is about 0.4 of its atom's shortest bond. That holds only a third to three quarters of a 4d or 5d ion's spin.", "The values with spin–orbit coupling rest on a further run, with no atom moved and the spins started along c. All the others leave it out.", "With spin–orbit coupling a gap in r²SCAN is usually too narrow, so it needn't be nearer the real one than the gap without.", "The magnetic orders were compared without spin–orbit coupling, which is strong on Os, and can change which is lowest."], "caution": "Some of these results are doubtful; see the notes after them.", "structure": {"cell": {"a": 6.042, "c": 14.605}, "sites": [["Ba", "6c", 0, 0, 0.2511], ["Bi", "3a", 0, 0, 0], ["Os", "3b", 0, 0, 0.5], ["O", "18f", 0.0287, 0.4715, 0.2443]], "relaxed_in": "r²SCAN", "starting_structure": "a calculated one, made by putting other elements into a structure from the Materials Project or the Crystallography Open Database and relaxing it with the learned potential PET-OMat"}, "values": {"magnetic_order": "antiferromagnetic", "kind_of_order_is_decided_in_this_method": true, "net_moment_μB_per_formula_unit": 0.0, "site_moments_μB": {"Os": [1.38, -1.38], "O": [0.1, -0.1]}, "with_spin_orbit": {"sizes_of_spin_moments_μB": {"Os": 1.32}}, "without_it_on_the_same_k_points": {"sizes_of_spin_moments_μB": {"Os": 1.38}}, "list_of_orders": [{"order": "the ground state's order (spins opposed in 2/3 of the Os–Os pairs at 5.99 Å)", "energy_meV_per_magnetic_atom": -28}, {"order": "spins opposed in all of the Os–Os pairs at 5.99 Å", "energy_meV_per_magnetic_atom": -24}, {"order": "spins opposed in 1/3 of the Os–Os pairs at 5.99 Å", "energy_meV_per_magnetic_atom": -24}, {"order": "parallel spins", "energy_meV_per_magnetic_atom": 0}]}, "ground_state": {"method": "r²SCAN", "program": "dft", "energy_above_hull_meV_per_atom": 0}, "notes_on_the_results": {"notes": ["By their coarse meshes of k-points, the list's energies can be several meV off.", "Spins are opposed in 2/3 of the Os–Os pairs at 5.99 Å and in 2/3 at 6.04 Å. The spins form alternating (012) layers, 4.3 Å apart.", "This is the lowest state found from five collinear starts. The list's distances and energies, per Os, are from rougher runs with fewer k-points, on the structure relaxed from parallel spins. With the full k-points, and relaxed only where that promised a gain, this state lies 27 meV per Os below parallel spins. Relaxing this order promised next to no gain, so its structure is the one to which the parallel start relaxed. The list leaves out the state without moments, which lies at +954.", "Without a U, the gap in r²SCAN of a compound with moments on an open d shell can be several times too narrow."]}}